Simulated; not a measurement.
{"formula": "K2SiF6", "space_group": "P6_3mc", "property": "lattice thermal conductivity", "of": {"temperature_K": 300}, "method": {"name": "the phonons' Boltzmann equation with three-phonon, four-phonon and isotope scattering, and wave-like tunnelling between branches, on forces from r²SCAN", "program": "The DFT code, phono3py 4.13 and FourPhonon 1.3, with our own scripts for the force constants", "known_error": "In our tests near 300 K, some in PBEsol, crystals that were too anharmonic for this method or had imaginary modes came out at 0.3 to 4 times the measured value."}, "notes": ["An element's sites are numbered in the order in which the structure lists them.", "Wavevectors q are in the reciprocal axes of the conventional cell.", "The remaining notes are on the crystal's structure and ground state.", "The gap of a halide in r²SCAN is typically 25 to 35% too narrow, by our tests."], "caution": "Some of these results are doubtful; see the notes after them.", "structure": {"cell": {"a": 5.596, "c": 9.142}, "sites": [["K", "2a", 0, 0, 0], ["K", "2b", "1/3", "2/3", 0.2214], ["Si", "2b", "1/3", "2/3", 0.8393], ["F", "6c", 0.1887, 0.8113, 0.7351], ["F", "6c", 0.4756, 0.5244, 0.9479]], "relaxed_in": "r²SCAN", "starting_structure": "a measured one from the Crystallography Open Database"}, "values": {"conductivity_W_per_m_K": null}, "ground_state": {"method": "r²SCAN", "program": "dft", "energy_above_hull_meV_per_atom": 0, "magnetic_order": "none"}, "notes_on_the_results": {"notes": ["The conductivity isn't settled, since at 300 K the calculated widths of its phonons are on average 8.0% of their frequencies, and we trust this perturbation theory only up to 8%. Without four-phonon scattering, whose calculated rates are unsure once they are so high, the mean width would be 2.7%. The fitted force constants give no imaginary phonon.", "The solution itself came to 0.87 W/(m K), as a mean over directions. That and the figures below may be far off, and count as no values. In our tests, crystals that were too anharmonic mostly came out at 0.4 to 0.9 times their measured conductivities, but CuI at 4 times. The force constants were fitted to the forces in 78 randomly displaced supercells, with Born charges found by perturbation theory with r²SCAN.", "By direction, the solution came to 0.91 W/(m K) in the plane of a and b, and 0.78 along c.", "The heat capacity is 2.39 MJ/(m³ K). In displacements as large as classical thermal motion's, the cubic forces are 16% of the harmonic ones. The strongest bonds set that figure, which says little of a loosely held atom. Over all the modes, most of which carry little heat, the phonons' widths are on average 8.0% of their frequencies, and would be 2.7% without four-phonon scattering. Four-phonon collisions make 24% of the scattering of those that carry the heat.", "Half of the heat is carried by phonons below 47 cm⁻¹, and nine tenths below 111, in a spectrum that reaches 801 and whose widest gap runs from 504 to 647. Half is carried by free paths of over 5.3 nm, in modes that hold 1.1% of the heat capacity. Half is carried by phonons that are faster than 2.1 km/s, and half by those that live longer than 2.4 ps. These medians follow whichever modes still carry the heat, so more scattering can raise them.", "By frequency, in steps of 50 cm⁻¹ from zero, the shares of the heat are 54, 32, 6, 1, 0, 0, 0, 0, 0 and 2%, with 3% above 500. By branch, counted from the lowest at each wavevector, the first 6 carry 19, 26, 26, 7, 6 and 0%, and the other 48 together 16%.", "These are the 8 modes with the largest shares of the heat on this mesh of 405 wavevectors, each with its number of equivalent wavevectors, its frequency, speed and lifetime, and their joint share: branch 3 at q = (1/9, 0, 0), ×6, 32 cm⁻¹, 4.2 km/s, 6.4 ps, 7.9%; branch 3 at q = (1/9, 0, 1/5), ×12, 42 cm⁻¹, 3.9 km/s, 3.2 ps, 5.8%; branch 2 at q = (1/9, 0, 1/5), ×12, 24 cm⁻¹, 2.3 km/s, 6.4 ps, 4.2%; branch 2 at q = (1/9, 0, 0), ×6, 18 cm⁻¹, 2.3 km/s, 9.4 ps, 3.6%; branch 3 at q = (0, 0, 1/5), ×2, 29 cm⁻¹, 4.0 km/s, 8.3 ps, 3.3%; branch 1 at q = (1/9, 0, 0), ×6, 17 cm⁻¹, 2.2 km/s, 8.2 ps, 2.9%; branch 1 at q = (1/9, 0, 1/5), ×12, 24 cm⁻¹, 2.2 km/s, 4.2 ps, 2.6%; branch 5 at q = (1/9, 0, 2/5), ×12, 63 cm⁻¹, 3.4 km/s, 2.1 ps, 2.4%. The modes nearest Γ also stand for the longer waves that the mesh misses, so their shares, and those of the lowest frequencies, depend on the mesh. The four-phonon rates are sampled at random, so the lifetime and share of a mode that is scattered mostly that way can be far off.", "It would be 41% higher without four-phonon scattering, the same with one isotope of each element, and the same by relaxation times. Tunnelling between modes gives 29% of it, or 0.25 W/(m K), which is left out of the shares of the heat above. Our own correction for the longest sound waves, which phono3py's mesh samples poorly, gives 10% of the conductivity. In grains of 100 nm, whose walls scatter every phonon, it is 0.81 W/(m K), or 93% as much. That includes 0.25 W/(m K) of tunnelling, which was calculated again with the walls' scattering added to the modes' widths. Of the heat in those grains, tunnelling aside, half is carried below 49 cm⁻¹ and nine tenths below 116, and the lowest three branches carry 69%. With tunnelling, the conductivity within such a grain is 0.85 W/(m K) along a, 0.85 along b and 0.73 along c. Tunnelling isn't calculated again for the mean values without four-phonon scattering and with one isotope of each element, but is held at 0.25 W/(m K).", "By the fitted force constants, the lowest optical mode at Γ is 60 cm⁻¹, moving the atoms mostly perpendicular to c, with 61% of its kinetic energy on F (38% on F2 and 23% on F1), 24% on K (14% on K2 and 11% on K1) and 14% on Si; and the lowest mode of the waves that double the cell, at A, is 38 cm⁻¹, moving the atoms mostly perpendicular to c, with 54% of its kinetic energy on F (28% on F2 and 27% on F1), 33% on K (17% on K2 and 16% on K1) and 13% on Si. Under 40 cm⁻¹ the fit can be off by tens of cm⁻¹, and can hide a weak instability. A mode can be low because its atoms are heavy, so these shares needn't show which atom is held most loosely.", "At 300 K its phonons are strongly damped. Heat then also shifts their frequencies, which is left out, and can change the value by a third or more.", "A separate calculation of its harmonic spectrum, by frozen waves, found no imaginary mode at its own wavevectors."]}, "run_times": {"this_property": ["Drawing of randomly displaced supercells: 2 s on 4 vCPUs (AMD EPYC).", "r²SCAN single point, 76 runs: from 6 s (54 atoms, 2×2×2 k-mesh) to 26 s (90 atoms, 6 k-points) on 16 vCPUs (AMD EPYC), summing to 15 min.", "r²SCAN single point, 6 runs (54 atoms, 6 k-points): 20 to 23 s each on 4 vCPUs (AMD EPYC), summing to 2.1 min.", "r²SCAN DFPT permittivity and Born charges with their ground state (18 atoms, 48 k-points, further k-points of its own for the field's response): 11 s on 16 vCPUs (AMD EPYC).", "phono3py and FourPhonon, phonon Boltzmann transport with three-phonon scattering and randomly sampled four-phonon processes, after a fit of force constants to given forces (18 atoms, 405 three-phonon q-points): 4.6 min on 16 vCPUs (AMD EPYC).", "Together these used 5.3 vCPU-hours."]}}